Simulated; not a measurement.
{"title": "Electromigration barriers: the Ni adatom on Ni2Al3(01-11)", "crystal": {"formula": "Ni2Al3", "structure": "D513", "space group": "P-3m1 (164)", "r²SCAN conventional cell's edges in Å, and its angles": [4.006, 4.006, 4.866, 90.0, 90.0, 120.0]}, "face": "An ideal cut, bare and relaxed, with no search for a reconstruction or segregation. It has Al and Ni outermost. Of this plane's 5 ideal cuts it's the lowest in r²SCAN, at the exact composition. Of the 5 densest lattice planes that were compared, this has the lowest r²SCAN surface energy, as the mean of a cut's two sides. Those cuts are all between whole layers. A face with only part of its top layer wasn't among them, and can be lower.", "method": "Plane-wave PAW DFT, in a periodic slab of 85 atoms, 8.6 Å thick, with its lowest layers held, about 15 Å of vacuum and a dipole correction, at the perfect crystal's lattice at 0 K, with no spin–orbit coupling or zero-point energy. The learned potential PET-MAD proposed the starting structures, and gives none of the values. Structures and vibrations are r²SCAN's, without spin, with 0.25 eV of Gaussian smearing and k-points about 0.18 Å⁻¹ apart. Energies are single points on an interpolated mesh that is twice as fine, extrapolated from 0.15 eV of smearing to none, each with a search for lower electronic and magnetic states at 0.27 Å⁻¹. PBEsol and RPBE take those structures, scaled to their own volumes of the crystal. The smooth cutoff's middle is 480 eV in r²SCAN and 360 eV in the others. The vibrations of the saddle of hop 2 were run separately, in 10 minutes on an H100, and aren't among its listed runs.", "lab_check": "This method missed its lab check. The main method differed from 11 measured barriers of a metal's own adatom, on faces of Al, Cu, Ir, Rh and W, by 22% on average (9 too high), and gave no value for 1 more. Our limit for passing is 20%. Vacancies, formation energies and compounds' faces are unchecked.", "our_tests": "In r²SCAN, on pure metals, larger slabs moved 47 defects' easiest barriers on average by 5% of their mean size (0.29 eV at most, and 8 by over 10%), their formation energies by 10% (0.22 eV, and 22), and 39 activation energies by 4% (0.28 eV, and 7). Denser k-points moved barriers and activation energies by under 1% on average, and δD's prefactor by up to twofold. Compounds' faces weren't tested so. A search can miss a lower form or route. ", "about": "As this defect travels it carries 1 Ni atom with it. A migration barrier is the highest saddle of the lowest route found on which the defect advances without end, over the lowest form that has the same atoms, which needn't lie on that route. How much it carries depends on its number too, so the activation energy adds its formation energy, with atoms taken from or given to the bulk. That is an effective energy at 300 °C, with the chemical potentials that the bulk's single defects set at the exact composition. δD is its number per area in equilibrium, with its vibrations' entropy, times its diffusion coefficient and an atom's volume, on a terrace with no steps or thermal expansion. Neither δD nor the activation energy is given where it forms for under 0.15 eV in this slab, since a face with so cheap a defect wouldn't stay as it was cut. Rates are from classical harmonic transition-state theory, with the forms in equilibrium with each other, and are poor for barriers under about 0.15 eV. All methods use r²SCAN's vibrations of all the free atoms, in which any mode under 0.9 THz counts as that, but for a saddle's unstable one. Diffusion is that of a walk on the listed hops. A hop with no prefactor of its own takes that of r²SCAN's limiting one, and a form with no vibrations of its own takes the entropy of r²SCAN's lowest. The walk's count of parallel paths can be threefold off. The temperatures stand for a working chip, an accelerated test and the hottest step in making its wiring, at zero pressure. The current's force isn't calculated here. Lengths are in Å, volumes in Å³, charges in e and moments in μB. Directions have three indices. Bader charges are rough, and are left out where the program found their basins unstable.", "search": {"about": "The potential tried the extra atom's hops, alone and in exchange with a neighbour. The defect could have at most two further misplaced atoms or empty sites, within about 5 Å, and no deeper than 1.6 Å. It sought no saddle over 7 eV. r²SCAN screened the likely hops by single points, and refined the lowest routes by climbing-image elastic bands.", "on the potential": {"forms": 6, "elastic bands": 42}, "in r²SCAN": {"single points": 11, "relaxations": 3, "elastic bands": 3}}, "supercell": [[10.015, -5.9765, 0.0], [10.015, 5.9765, 0.0], [0.0, 0.0, 24.0]], "top layers of the clean face, in r²SCAN": {"Al": {"mean Bader charge": 1.6}, "Ni": {"mean Bader charge": -2.5}}, "forms, with energies over each method's lowest": [{"form": 1, "energy, eV": {"r²SCAN": 0.0, "PBEsol": 0.0, "RPBE": 0.0}, "in r²SCAN": {"parts": [{"part": "Ni adatom", "height over the top": 0.47, "straight beneath": "no atom", "neighbours": {"Al": "1 at 2.23, 2 at 2.36, 1 at 2.40", "Ni": "1 at 2.59, 2 at 2.71"}, "Bader charge": -1.54}], "structure": {"elements, in order": "Al20Ni15Al30Ni21", "positions": [[14.021, -3.3056, 6.8609], [14.021, -0.7876, 7.9063], [12.018, -4.0279, 8.7961], [12.018, -1.2917, 9.6859], [8.012, 2.6709, 6.8609], [18.027, -0.7876, 7.9063], [6.009, 1.9486, 8.7961], [16.024, -1.2917, 9.6859], [12.018, 2.6709, 6.8609], [2.003, -0.7876, 7.9063], [10.015, 1.9486, 8.7961], [10.015, 4.6848, 9.6859], [6.009, -3.3056, 6.8609], [6.009, -0.7876, 7.9063], [14.021, 1.9486, 8.7961], [4.006, -1.2917, 9.6859], [10.015, -3.3056, 6.8609], [10.015, -0.7876, 7.9063], [8.012, -4.0279, 8.7961], [8.012, -1.2917, 9.6859], [2.003, 1.1851, 6.5], [4.006, 0.6983, 8.2672], [14.021, -2.7775, 9.3249], [6.009, 1.1851, 6.5], [8.012, 0.6983, 8.2672], [8.012, 3.199, 9.3249], [10.015, 1.1851, 6.5], [12.018, 0.6983, 8.2672], [12.018, 3.199, 9.3249], [14.021, 1.1851, 6.5], [16.024, 0.6983, 8.2672], [6.009, -2.7775, 9.3249], [18.027, 1.1851, 6.5], [10.015, -5.2782, 8.2672], [10.015, -2.7775, 9.3249], [4.0148, 1.2197, 10.7037], [14.0243, -2.008, 11.6187], [2.0027, 0.6738, 12.4703], [12.0175, -2.7892, 13.379], [10.017, 5.8813, 14.5599], [14.0439, -3.4009, 15.2157], [8.0212, 1.2169, 10.7064], [8.0036, 3.9422, 11.6356], [6.0176, 0.705, 12.4793], [5.9707, 3.2526, 13.5453], [4.0029, -0.0949, 14.5599], [7.9898, 2.5665, 15.0663], [12.0179, 1.2214, 10.7017], [12.0179, 3.944, 11.6379], [10.0214, 0.7116, 12.5037], [10.0084, 3.2765, 13.5465], [8.0142, -0.1119, 14.5811], [12.0176, 2.6075, 15.0852], [16.0145, 1.2168, 10.7064], [6.0169, -2.0342, 11.6356], [14.014, 0.7114, 12.5039], [14.0269, 3.2765, 13.5464], [12.0175, -0.0432, 14.5655], [6.0302, -3.4101, 15.066], [10.0058, -4.7568, 10.7037], [10.0111, -2.0082, 11.6187], [18.0178, 0.705, 12.4794], [8.0491, -2.7238, 13.5454], [16.0207, -0.1126, 14.5815], [9.991, -3.4012, 15.2147], [12.0178, -3.278, 11.0637], [12.0177, -0.741, 12.1331], [13.9939, -1.2722, 13.949], [12.0173, -4.7394, 14.874], [6.009, 2.706, 11.0868], [16.0095, -0.7576, 12.1605], [8.0018, 4.7137, 13.9072], [5.999, 1.2053, 14.8249], [10.0152, 2.7073, 11.0903], [10.0056, 5.2195, 12.1354], [12.0177, 4.7354, 13.9134], [10.004, 1.2373, 14.8395], [14.0205, 2.7072, 11.0903], [4.0151, -0.7568, 12.1354], [6.0182, -1.2625, 13.9072], [14.0311, 1.2371, 14.8395], [8.0115, -3.2704, 11.0868], [8.0259, -0.7576, 12.1604], [10.0411, -1.2721, 13.9487], [8.0206, -4.7715, 14.825], [2.0022, 3.7404, 15.5388]]}}}, {"form": 2, "energy, eV": {"r²SCAN": 0.93, "PBEsol": 0.87, "RPBE": 0.79}, "in r²SCAN": {"parts": [{"part": "Ni adatom", "height over the top": 0.97, "straight beneath": "Ni, 2.2 down", "neighbours": {"Ni": "1 at 2.25, 1 at 2.46", "Al": "1 at 2.50, 2 at 2.56"}}]}}, {"form": 3, "energy, eV": {"r²SCAN": 1.13, "PBEsol": 1.14, "RPBE": 0.95}, "in r²SCAN": {"parts": [{"part": "Ni adatom", "height over the top": 1.39, "straight beneath": "Al, 5.7 down", "neighbours": {"Al": "1 at 2.23, 1 at 2.27", "Ni": "2 at 2.48"}}]}}], "hops, with energies likewise": [{"hop": 1, "from form": 2, "to form": 1, "moves": ["Ni goes 2.41 Å"], "saddle, eV": {"r²SCAN": 1.16, "PBEsol": 1.13, "RPBE": 1.0}, "r²SCAN Vineyard prefactor from form 1, THz": 7.1}, {"hop": 2, "from form": 2, "to form": 3, "moves": ["Ni goes 2.82 Å"], "saddle, eV": {"r²SCAN": 1.71, "PBEsol": 1.73, "RPBE": 1.54}, "r²SCAN Vineyard prefactor from form 1, THz": 8.9}, {"hop": 3, "from form": 3, "to form": 1, "moves": ["Ni goes 3.55 Å"], "saddle, eV": {"r²SCAN": 1.76, "PBEsol": 1.86, "RPBE": 1.61}, "r²SCAN Vineyard prefactor from form 1, THz": 17.0}], "directions": {"along [100]": {"the hops in one period of r²SCAN's route, each in some orientation and sense": [1, 1], "limiting hop": {"r²SCAN": 1, "PBEsol": 1, "RPBE": 1}, "migration barrier, eV": {"r²SCAN": 1.16, "PBEsol": 1.13, "RPBE": 1.0, "spread": "0.16 eV, or 15% of their mean size"}, "activation energy, with its formation, eV": {"r²SCAN": 2.5, "PBEsol": 2.51, "RPBE": 2.12, "spread": "0.39 eV, or 16% of their mean size"}, "rates": {"r²SCAN unstable mode, i THz": 2.6, "r²SCAN Vineyard prefactor from form 1, in the fixed cell, THz": 7.1, "log10 of the passages over one such saddle each way, per second, over the number of defects in the lowest form": {"100 °C": {"r²SCAN": -2.9, "PBEsol": -2.4, "RPBE": -0.7, "spread": 2.2}, "300 °C": {"r²SCAN": 2.6, "PBEsol": 2.9, "RPBE": 4.0, "spread": 1.4}, "400 °C": {"r²SCAN": 4.1, "PBEsol": 4.4, "RPBE": 5.3, "spread": 1.2}}}, "log10 of the defect's own diffusion coefficient at 300 °C, in cm²/s": {"r²SCAN": -12.5, "PBEsol": -12.2, "RPBE": -11.1}, "log10 of δD, in cm³/s": {"100 °C": {"r²SCAN": -43.5, "PBEsol": -43.6, "RPBE": -38.4, "spread": 5.2}, "300 °C": {"r²SCAN": -31.8, "PBEsol": -31.8, "RPBE": -28.4, "spread": 3.4}, "400 °C": {"r²SCAN": -28.5, "PBEsol": -28.5, "RPBE": -25.7, "spread": 2.8}}, "limiting saddle, in r²SCAN": {"moving atoms": [{"element": "Ni", "off the straight line": 0.11, "neighbours": {"Ni": "1 at 2.27", "Al": "2 at 2.35, 1 at 2.83"}, "Bader charge": -0.74, "moment": 0.47}], "structure": {"elements, in order": "Al20Ni15Al30Ni21", "positions": [[14.021, -3.3056, 6.8609], [14.021, -0.7876, 7.9063], [12.018, -4.0279, 8.7961], [12.018, -1.2917, 9.6859], [8.012, 2.6709, 6.8609], [18.027, -0.7876, 7.9063], [6.009, 1.9486, 8.7961], [16.024, -1.2917, 9.6859], [12.018, 2.6709, 6.8609], [2.003, -0.7876, 7.9063], [10.015, 1.9486, 8.7961], [10.015, 4.6848, 9.6859], [6.009, -3.3056, 6.8609], [6.009, -0.7876, 7.9063], [14.021, 1.9486, 8.7961], [4.006, -1.2917, 9.6859], [10.015, -3.3056, 6.8609], [10.015, -0.7876, 7.9063], [8.012, -4.0279, 8.7961], [8.012, -1.2917, 9.6859], [2.003, 1.1851, 6.5], [4.006, 0.6983, 8.2672], [14.021, -2.7775, 9.3249], [6.009, 1.1851, 6.5], [8.012, 0.6983, 8.2672], [8.012, 3.199, 9.3249], [10.015, 1.1851, 6.5], [12.018, 0.6983, 8.2672], [12.018, 3.199, 9.3249], [14.021, 1.1851, 6.5], [16.024, 0.6983, 8.2672], [6.009, -2.7775, 9.3249], [18.027, 1.1851, 6.5], [10.015, -5.2782, 8.2672], [10.015, -2.7775, 9.3249], [3.9967, 1.2175, 10.7072], [14.0236, -2.0256, 11.6015], [2.0064, 0.729, 12.5152], [12.0483, -2.6819, 13.6027], [10.0184, 5.8605, 14.5889], [14.0853, -3.4606, 15.1777], [8.0105, 1.2186, 10.7017], [8.011, 3.9595, 11.6253], [6.0036, 0.6889, 12.4708], [6.0128, 3.236, 13.5055], [4.0046, -0.1277, 14.5836], [7.9877, 2.5694, 15.0739], [12.0155, 1.2197, 10.7037], [12.0154, 3.9553, 11.633], [9.999, 0.707, 12.4796], [10.006, 3.268, 13.5386], [8.0066, -0.134, 14.5893], [12.003, 2.5935, 15.1033], [16.0254, 1.2166, 10.6998], [6.0017, -2.0378, 11.6333], [14.0263, 0.723, 12.4825], [14.0096, 3.2464, 13.5471], [11.9553, -0.0218, 14.4556], [5.9946, -3.4409, 15.0719], [10.0232, -4.7584, 10.7077], [10.0141, -2.0418, 11.6392], [18.0277, 0.7063, 12.481], [7.9998, -2.7237, 13.539], [16.0316, -0.1349, 14.6139], [10.0019, -3.4198, 15.0696], [12.0189, -3.2653, 11.0956], [12.0143, -0.7622, 12.1319], [14.0789, -1.2536, 13.8426], [12.0209, -4.7432, 14.8629], [6.0118, 2.7011, 11.0777], [16.0214, -0.7505, 12.1495], [8.0055, 4.7094, 13.9129], [6.0181, 1.1894, 14.8083], [10.013, 2.7092, 11.0866], [10.0174, 5.2263, 12.1524], [12.0178, 4.7149, 13.9167], [9.9788, 1.2377, 14.8281], [14.0161, 2.7071, 11.085], [4.0008, -0.761, 12.1493], [6.0016, -1.2823, 13.9113], [13.99, 1.1517, 14.8802], [8.0104, -3.2695, 11.0834], [8.0048, -0.7614, 12.1399], [9.9968, -1.2748, 13.9024], [8.0068, -4.7783, 14.8225], [3.1211, 4.5379, 15.9003]]}}}, "across [100]": {"the hops in one period of r²SCAN's route, each in some orientation and sense": [3, 1, 2], "limiting hop": {"r²SCAN": 3, "PBEsol": 3, "RPBE": 3}, "migration barrier, eV": {"r²SCAN": 1.76, "PBEsol": 1.86, "RPBE": 1.61, "spread": "0.25 eV, or 14% of their mean size"}, "activation energy, with its formation, eV": {"r²SCAN": 3.09, "PBEsol": 3.24, "RPBE": 2.73, "spread": "0.51 eV, or 17% of their mean size"}, "rates": {"r²SCAN unstable mode, i THz": 2.7, "r²SCAN Vineyard prefactor from form 1, in the fixed cell, THz": 17.0, "log10 of the passages over one such saddle each way, per second, over the number of defects in the lowest form": {"100 °C": {"r²SCAN": -10.5, "PBEsol": -11.9, "RPBE": -8.5, "spread": 3.4}, "300 °C": {"r²SCAN": -2.2, "PBEsol": -3.1, "RPBE": -0.9, "spread": 2.2}, "400 °C": {"r²SCAN": 0.1, "PBEsol": -0.7, "RPBE": 1.2, "spread": 1.9}}}, "log10 of the defect's own diffusion coefficient at 300 °C, in cm²/s": {"r²SCAN": -16.6, "PBEsol": -17.3, "RPBE": -15.2}, "log10 of δD, in cm³/s": {"100 °C": {"r²SCAN": -50.4, "PBEsol": -52.2, "RPBE": -45.4, "spread": 6.8}, "300 °C": {"r²SCAN": -35.9, "PBEsol": -37.0, "RPBE": -32.6, "spread": 4.4}, "400 °C": {"r²SCAN": -31.9, "PBEsol": -32.8, "RPBE": -29.1, "spread": 3.7}}, "limiting saddle, in r²SCAN": {"moving atoms": [{"element": "Ni", "off the straight line": 0.92, "neighbours": {"Ni": "1 at 2.16", "Al": "1 at 2.27, 1 at 3.08"}, "Bader charge": -0.48, "moment": 0.91}], "structure": {"elements, in order": "Al20Ni15Al30Ni21", "positions": [[14.021, -3.3056, 6.8609], [14.021, -0.7876, 7.9063], [12.018, -4.0279, 8.7961], [12.018, -1.2917, 9.6859], [8.012, 2.6709, 6.8609], [18.027, -0.7876, 7.9063], [6.009, 1.9486, 8.7961], [16.024, -1.2917, 9.6859], [12.018, 2.6709, 6.8609], [2.003, -0.7876, 7.9063], [10.015, 1.9486, 8.7961], [10.015, 4.6848, 9.6859], [6.009, -3.3056, 6.8609], [6.009, -0.7876, 7.9063], [14.021, 1.9486, 8.7961], [4.006, -1.2917, 9.6859], [10.015, -3.3056, 6.8609], [10.015, -0.7876, 7.9063], [8.012, -4.0279, 8.7961], [8.012, -1.2917, 9.6859], [2.003, 1.1851, 6.5], [4.006, 0.6983, 8.2672], [14.021, -2.7775, 9.3249], [6.009, 1.1851, 6.5], [8.012, 0.6983, 8.2672], [8.012, 3.199, 9.3249], [10.015, 1.1851, 6.5], [12.018, 0.6983, 8.2672], [12.018, 3.199, 9.3249], [14.021, 1.1851, 6.5], [16.024, 0.6983, 8.2672], [6.009, -2.7775, 9.3249], [18.027, 1.1851, 6.5], [10.015, -5.2782, 8.2672], [10.015, -2.7775, 9.3249], [4.0156, 1.22, 10.7035], [14.0183, -2.0185, 11.6151], [1.9924, 0.6902, 12.4209], [12.0317, -2.7457, 13.4991], [10.0013, 5.8583, 14.5472], [8.0115, 1.2135, 10.7071], [8.0043, 3.94, 11.6307], [6.0131, 0.7029, 12.4957], [5.9802, 3.2496, 13.5444], [3.9962, -0.0973, 14.6369], [8.0096, 2.5545, 15.0595], [12.0165, 1.2159, 10.7034], [12.0199, 3.9401, 11.6237], [10.018, 0.6971, 12.4883], [10.0124, 3.2563, 13.5345], [8.0171, -0.1302, 14.5968], [12.017, 2.5429, 15.0523], [16.0259, 1.2168, 10.7045], [6.0122, -2.0333, 11.6446], [14.0189, 0.7105, 12.4834], [14.0243, 3.266, 13.5453], [12.021, -0.1541, 14.6102], [6.0141, -3.4258, 15.0644], [10.0002, -4.7559, 10.6982], [10.0196, -2.0272, 11.6307], [18.0177, 0.7068, 12.4922], [8.0501, -2.7233, 13.5708], [16.0262, -0.1269, 14.5882], [10.084, -3.4143, 15.1717], [14.04, -3.299, 15.2191], [12.0188, -3.268, 11.0639], [12.0193, -0.7534, 12.1492], [14.0178, -1.2639, 13.896], [11.9827, -4.8173, 14.7591], [6.0053, 2.7019, 11.0929], [16.0216, -0.759, 12.1478], [8.0071, 4.7029, 13.9032], [6.0101, 1.2086, 14.8373], [10.0127, 2.7013, 11.0828], [10.0071, 5.2069, 12.1267], [12.0217, 4.711, 13.8859], [10.0187, 1.1997, 14.8216], [14.024, 2.7059, 11.0835], [4.0056, -0.7563, 12.1503], [6.0024, -1.2622, 13.9259], [14.0192, 1.2026, 14.82], [8.013, -3.2694, 11.0955], [8.0148, -0.7635, 12.1575], [10.0285, -1.2833, 13.922], [8.0244, -4.7693, 14.8424], [12.6666, -4.2729, 16.7364]]}}}}, "for reference, copper's adatom on (111), calculated alike": {"migration barrier, eV": {"r²SCAN": 0.05, "PBEsol": 0.05, "RPBE": 0.05}, "activation energy, with its formation, eV": {"r²SCAN": 0.94, "PBEsol": 0.99, "RPBE": 0.75}}, "doubts": ["Some of these results are doubtful; see the notes after them."], "notes_on_the_results": {"doubts": ["On the potential it also had a lower form that was too wide, deep or tangled to be followed.", "The search found other magnetic states, lower by up to 0.12 eV in r²SCAN. Their energies are used, but their structures weren't relaxed again. r²SCAN tends to overstate metals' magnetism.", "In r²SCAN the Ni vacancy on (01-11) forms for under 0.15 eV, so in equilibrium this face wouldn't stay as it was cut."]}, "run_times": ["r²SCAN relaxation of the crystal, and its stresses in each functional, in the DFT code (5 atoms): 54 s on 16 vCPUs (AMD EPYC).", "r²SCAN relaxation of the clean face in the DFT code (17 atoms): 35 s on 16 vCPUs (AMD EPYC).", "r²SCAN relaxation (85 atoms): 37 s on 16 vCPUs (AMD EPYC).", "r²SCAN single point, with a search for lower electronic states, in the DFT code (85 atoms): 481 s on 16 vCPUs (AMD EPYC).", "PBEsol single point, with a search for lower electronic states, in the DFT code (85 atoms): 148 s on 16 vCPUs (AMD EPYC).", "RPBE single point, with a search for lower electronic states, in the DFT code (85 atoms): 173 s on 16 vCPUs (AMD EPYC).", "r²SCAN vibrations in the DFT code, 4 runs (85 to 86 atoms): 73 to 512 s each on one H200.", "search for forms and paths on a learned potential (86 atoms): 856 s on 16 vCPUs (AMD EPYC).", "r²SCAN single points on proposed structures in the DFT code, 2 runs (86 atoms): 278 to 351 s each on 16 vCPUs (AMD EPYC, Intel Xeon).", "r²SCAN relaxation, 3 runs (86 atoms): 11 to 15 s each on one H200.", "r²SCAN climbing-image elastic band in the DFT code, 2 runs (86 atoms): 33 to 36 s each on one H200.", "r²SCAN climbing-image elastic band in the DFT code (86 atoms): 38 s on one H100.", "r²SCAN single point, with a search for lower electronic states, in the DFT code, 6 runs (86 atoms): 24 to 39 s each on one H200.", "PBEsol single point, with a search for lower electronic states, in the DFT code, 6 runs (86 atoms): 12 to 17 s each on one H200.", "RPBE single point, with a search for lower electronic states, in the DFT code, 6 runs (86 atoms): 13 to 21 s each on one H200."]}